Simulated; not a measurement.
{"formula": "ZrPd2Al3", "space_group": "P6/mmm", "property": "relaxed structure and formation energy", "method": {"name": "r²SCAN", "program": "dft", "known_error": "On alloys and other crystals with few anions or none in our tests, it missed measured formation enthalpies by 0.05 eV per atom and volumes by 1.5% on average. Its competing phases and elements may have used any of our builds. Put on one zero, their energies agreed within 0.13 meV per atom in nine of ten, but about one magnetic run in fifty ended in another state."}, "notes": ["A learned potential took the relaxation's first steps, and DFT finished it. No distortion of lower symmetry was looked for, except any that an order of spins or orbitals brings, so the crystal may be unstable against one.", "The hull is built from a list of measured and predicted phases of these elements, in the same method. Most of those were relaxed by a learned potential and then loosely by DFT, which in a few left the potential's cell as it was.", "In our tests the cohesive energies of 22 transition metals missed by 0.4 eV per atom on average, and a compound carries its elements' errors in proportion.", "The states at the Fermi level are averaged over about 0.1 eV.", "The formation energy is relative to ω-Zr (lower in r²SCAN than its usual form), fcc Pd (ferromagnetic in r²SCAN, unlike the real metal; the moments lower that metal by about 10 meV per Pd atom) and fcc Al.", "Our list of phases has no other structure of this formula, so none was compared."], "structure": {"cell": {"a": 5.241, "c": 4.139}, "sites": [["Zr", "1a", 0, 0, 0], ["Pd", "2c", "1/3", "2/3", 0], ["Al", "3g", 0.5, 0, 0.5]], "relaxed_in": "r²SCAN", "before_relaxation": {"source": "a calculated one from the Alexandria database", "space_group": "P6/mmm", "cell": {"a": 5.268, "c": 4.177}, "sites": [["Zr", "1a", 0, 0, 0], ["Pd", "2c", "1/3", "2/3", 0], ["Al", "3g", 0.5, 0, 0.5]]}}, "values": {"formation_energy_eV_per_atom": -0.769, "energy_above_hull_meV_per_atom": 73, "cohesive_energy_eV_per_atom": 4.88, "band_gap_eV": 0.0, "states_at_fermi_level_per_eV_per_atom": 0.31, "unenhanced_sommerfeld_coefficient_mJ_per_K2_per_mol_of_atoms": 0.73, "density_g_per_cm3": 6.49, "volume_Å3_per_atom": 16.41, "magnetic_order": "none", "dimensions_of_bonding": 3, "is_polar": false, "nearest_neighbours_Å": {"Pd–Al": 2.56, "Zr–Pd": 3.03}, "neighbours": {"Zr": "6 Pd at 3.03 Å and 12 Al at 3.34 Å", "Pd": "6 Al at 2.56 Å, 3 Zr at 3.03 Å and 3 Pd at 3.03 Å", "Al": "4 Pd at 2.56 Å, 4 Al at 2.62 Å and 4 Zr at 3.34 Å [icosahedron]"}, "lowest_mixture_of_other_formulas": [{"formula": "PdAl", "space_group": "P2_13", "share_of_atoms": 0.5, "formation_energy_eV_per_atom": -0.926, "structure_is_from": "the Materials Project"}, {"formula": "Zr2PdAl3", "space_group": "P6_3/mmc", "share_of_atoms": 0.5, "formation_energy_eV_per_atom": -0.757, "structure_is_by_analogy": true}], "energy_above_that_mixture_meV_per_atom": 73}, "notes_on_the_results": {"notes": ["No lower state came from starting with parallel or opposed spins."]}, "run_times": {"relaxation_and_ground_state": ["The learned potential PET-MAD, first guess at the structure, which DFT may not use (6 atoms): 14 s on 4 vCPUs (AMD EPYC).", "r²SCAN single point, 10 runs: from 5 s (6 atoms, 490 k-points, light settings) to 11 s (12 atoms, 245 k-points, spin-polarised, light settings) on 4 vCPUs (Intel Xeon), summing to 78 s.", "r²SCAN single point, 2 runs (12 atoms, spin-polarised, light settings): 8 s (240 k-points) and 12 s (216 k-points) on 16 vCPUs (Intel Xeon).", "r²SCAN relaxation (6 atoms, 441 k-points, 4 steps): 12 s on 4 vCPUs (Intel Xeon).", "r²SCAN relaxation (6 atoms, 1,200 k-points, 4 steps): 5 s on 16 vCPUs (Intel Xeon).", "r²SCAN single point with band energies (6 atoms, 640 k-points, bands at 209 k-points): 15 s on 4 vCPUs (Intel Xeon).", "Together these used 15 vCPU-minutes."]}}